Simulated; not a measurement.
{"formula": "RbTiVS4", "space_group": "Cm", "property": "effective masses", "method": {"name": "r²SCAN without spin–orbit coupling or phonons, as the bare bands' conductivity masses, averaged over each edge's carriers at 300 K", "program": "The DFT code and BoltzTraP2 26.3.1", "known_error": "We have no test on magnets, whose masses depend strongly on the functional."}, "notes": ["A carrier's mass is the harmonic mean over directions.", "The distance to the next band is the least at one k-point, among the states within 0.1 eV of the edge.", "The moments are held in their order, which a real crystal may have lost at 300 K. Another order, even of nearly the same energy, can halve or double a heavy mass.", "The remaining notes are on the crystal's structure and ground state.", "r²SCAN can choose the wrong magnetic order, or give one to a crystal that really has none."], "caution": "Some of these results are doubtful; see the notes after them.", "structure": {"cell": {"a": 16.081, "b": 3.496, "c": 5.957, "beta": 97.03}, "sites": [["Rb", "2a", 0, 0, 0], ["Ti", "2a", 0.2498, 0, 0.4064], ["V", "2a", 0.7481, 0, 0.8889], ["S", "2a", 0.1599, 0, 0.6974], ["S", "2a", 0.3335, 0, 0.0848], ["S", "2a", 0.6638, 0, 0.2039], ["S", "2a", 0.8384, 0, 0.5855]], "relaxed_in": "r²SCAN", "starting_structure": "a calculated one, made by putting other elements into a structure from the Materials Project or the Crystallography Open Database and relaxing it with the learned potential PET-OMat"}, "values": {"electron_mass_mₑ": 1.0, "electron_masses_by_direction_mₑ": {"along c": 0.5, "along b": 1.2, "normal to the bc plane": 26}, "electron_density_of_states_mass_mₑ": 1.6, "effective_density_of_conduction_states_at_300_K_per_cm3": 5.1e+19, "distance_to_the_next_conduction_band_of_its_spin_eV": 0.08, "hole_mass_mₑ": 1.6, "hole_masses_by_direction_mₑ": {"along b": 0.72, "at 2° from c": 2.7, "at 2° from the normal to the bc plane": 13}, "hole_density_of_states_mass_mₑ": 4.9, "effective_density_of_valence_states_at_300_K_per_cm3": 2.7e+20, "distance_to_the_next_valence_band_of_its_spin_eV": 0.02}, "ground_state": {"method": "r²SCAN", "program": "dft", "energy_above_hull_meV_per_atom": 17, "magnetic_order": "antiferromagnetic"}, "notes_on_the_results": {"notes": ["The gap of these bands, 0.34 eV, is well under HSE06's, 1.13, but HSE06 can overstate the gaps of such compounds, so either may be the nearer.", "The real crystal may be a metal, without these band edges.", "The magnetic cell is twice as large as the crystal's primitive cell. That folds the bands, so the next band can be the same one, brought from another wavevector.", "The remaining notes are on the crystal's structure and ground state.", "Without a U, the gap in r²SCAN of a compound with moments on an open d shell can be several times too narrow."]}, "run_times": {"this_property": ["r²SCAN single point with band energies, 6 runs (14 atoms, 270 k-points, spin-polarised): from 30 s (bands at 251 k-points) to 82 s (bands at 292 k-points) on 16 vCPUs, summing to 6.7 min.", "BoltzTraP2, band interpolation and Boltzmann transport (14 atoms, 14 bands, 813 irreducible k-points): 33 s on 4 vCPUs (AMD EPYC).", "Together these used 1.8 vCPU-hours."]}}